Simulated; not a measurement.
{"film": "amorphous In–Ga–Zn oxide (In:Ga:Zn = 2:1:2)", "defect": "one added H", "method": "Plane-wave PAW DFT in VASP 6.6.1, with the potentials In_d, Ga_d_GW, Zn, O and H, at 450 eV, in a periodic amorphous cell of about 72 metal atoms, made self-consistent at the one k-point (¼, ¼, ¼). Each run begins with a rough one in PBEsol, which in a charged cell gives a BRMIX warning, as it starts from neutral atoms. Every run is a single point at a structure that r²SCAN relaxed in our DFT code, in a cell that a learned potential had quenched. A defect's structure is a minimum from a search about one site. It needn't be the lowest there, nor its charge the stable one. The cell has one defect for about 100 O, and a uniform background cancels any charge. Its O are matched to the perfect film's by the least movement, which also names any vacant site, and a distance from the defect is from the nearest of that site and its H. r²SCAN and LAK are meta-GGAs, and HSE06 is a screened hybrid. A quadrupole coupling, as NMR sees it, is C_Q = eQV_zz/h, where V_zz is the largest principal value in size of the electric field gradient at the nucleus, with the atoms at rest and no spin. η is that tensor's asymmetry, from 0 to 1, and near 1 the sign of C_Q means little. Q is 2.85783 for ²H, −25.58 for ¹⁷O, 772 for ¹¹⁵In, 107 for ⁷¹Ga and 122 for ⁶⁷Zn, in mb (Pyykkö, Mol. Phys. 116, 1328, 2018), the last good to 8%. The cores are frozen, so their polarisation is left out. The atoms described are any H, any hydroxyl's O, the nearest metal to any H on metal and, where electrons are trapped, the nearby metal or pair of metals whose spheres gain most s electrons in r²SCAN. Beside an H, those must also match the metals that hold the electrons in our DFT code. If that leaves no O or no metal, the most changed one is added, which is that within 4 Å whose 1s level the defect moves most, up or down. In, Ga and Zn count as bonded to O within 2.65, 2.35 and 2.5 Å, and to H within 2.45, 2.2 and 2.25, and H to O within 1.3.", "film's_making": "The film is modelled by 7 cubic, periodic and stoichiometric cells of 161 atoms, with no surface and no hydrogen of their own. A learned potential cooled each from a melt, at 10 K/ps from 1,900 to 700 K, at no pressure. 1 more of this film's cells was dropped for beginning to crystallise. r²SCAN relaxed the cells to zero pressure, though a cube keeps a shear stress of about 1 GPa, and aged them: it put a vacancy (neutral, and +2) or a proton at each O, or a hydride beside each metal atom, relaxed, undid that and relaxed again, and kept any form that was over 0.04 eV lower with no O–O or metal–metal bond. A wider search can still find lower ones. A sputtered or ALD film isn't made so, and its structure may differ.", "known_errors": "Against PySCF's r²SCAN with all electrons in 11 small molecules, the gradients at In, Ga and Zn were on average 10 to 12% too small with the usual potentials, and 2 to 4% with semicore ones, which free the next s and p shells. With either they were about 4% too small at O, and 3% too large at H. In four cells of amorphous InGaZnO₄, semicore potentials raised In's by 10%, Ga's by 9% and Zn's by 4%. No value here is corrected for that. In five defects' cells with the usual potentials, a cutoff of 600 eV or four k-points moved an element's in r²SCAN by under 1% on average. No larger cell was tried, and no second code has repeated a film.", "lab_check": "Against seven measured couplings of Zn, Ga and O in crystalline oxides and hydroxides, r²SCAN's median miss was 20%, which misses our bar of 15%, LAK's 20% and HSE06's 18%. r²SCAN's were 20 to 26% too small at three Ga, 43% at the one Zn, and up to 17% too large at three O. With semicore potentials, which we tried afterwards, its median miss was 18%. We found none at In or H, or in a film.", "series": "Quadrupole couplings: added H atoms in amorphous In–Ga–Zn oxide (In:Ga:Zn = 2:1:2)", "cell": {"name": "cell 6, site 78", "atoms_with_no_defect": "In28 Ga14 Zn28 O91", "side_Å": 12.82, "film's_density_g/cm³": 6.03}, "charge": "−1", "hydrogen_is": "H on metal", "atoms_within_4_Å_of_the_defect_or_described_below,_by_their_numbers_in_this_cell,_xyz_in_Å": "H 161: 0.00 0.00 0.00; Zn 49: 1.15 0.86 0.65; O 143: 1.62 1.81 -1.27; O 75: -0.24 -2.69 0.63; O 158: 2.38 -0.65 1.34; Ga 31: 1.35 -2.22 1.33; In 15: 1.36 0.34 -2.64; O 115: -2.49 0.58 -1.62; Zn 42: 0.04 -2.77 -1.26; O 98: 0.87 -1.59 -2.53; O 78: -0.18 1.85 2.52; In 18: -2.88 -1.41 -1.35; O 100: 2.37 2.38 1.19; Zn 47: 0.65 3.34 1.64; O 146: 0.02 1.75 -3.43; O 77: 2.63 -3.01 0.19", "about_this_form": ["This form came from a search for H on metal, which usually isn't the lowest at this charge: in r²SCAN a hydroxyl beside a metal–metal bond is often lower."], "nuclei": [{"nucleus": "²H of atom 161", "is": "an H on metal", "neighbours_(and_how_many_O_each_metal_has)": "Zn at 1.57 Å (4 O); nearest O at 2.74 and 2.77 Å", "C_Q_MHz": {"r²SCAN": 0.062, "LAK": 0.064, "HSE06": 0.063}, "η": {"r²SCAN": 0.03, "LAK": 0.03, "HSE06": 0.03}}, {"nucleus": "¹⁷O of atom 78", "is": "the most changed O within 4 Å", "neighbours_(and_how_many_O_each_metal_has)": "Zn at 1.92 Å (4 O), Zn at 2.00 Å (4 O), In at 2.09 Å (5 O), Zn at 2.50 Å (4 O)", "from_the_defect_Å": 3.13, "in_the_perfect_film": "Zn at 1.96 Å (4 O), Zn at 2.08 Å (4 O), Zn at 2.11 Å (4 O), In at 2.16 Å (5 O)", "moved_from_there_Å": 0.15, "in_the_perfect_film_in_r²SCAN": {"C_Q_MHz": 3.26, "η": 0.38}, "C_Q_MHz": {"r²SCAN": -3.46, "LAK": -3.28, "HSE06": -3.65}, "η": {"r²SCAN": 0.91, "LAK": 0.89, "HSE06": 0.87}}, {"nucleus": "⁶⁷Zn of atom 49", "is": "the nearest metal to an H on metal", "neighbours": "O at 2.03, 2.06, 2.19 and 2.50 Å; H at 1.57 Å; nearest metal Zn at 2.72 Å", "from_the_defect_Å": 1.57, "in_the_perfect_film": "O at 1.91, 2.00, 2.03 and 2.08 Å; nearest metal Zn at 2.60 Å", "moved_from_there_Å": 0.33, "in_the_perfect_film_in_r²SCAN": {"C_Q_MHz": 18.4, "η": 0.77}, "C_Q_MHz": {"r²SCAN": -34.1, "LAK": -34.5, "HSE06": -36.2}, "η": {"r²SCAN": 0.69, "LAK": 0.69, "HSE06": 0.65}}], "other_atoms_within_4_Å": {"columns": "the atom (and its neighbours), its distance from the defect in Å, C_Q in MHz in the perfect film in r²SCAN, the same here in r²SCAN, LAK and HSE06, and η here in r²SCAN", "rows": ["O 143 (In3Zn) 2.74 2.18 -2.73 -2.59 -2.93 0.89", "O 75 (GaZn2) 2.77 4.16 5.06 4.71 5.23 0.43", "O 158 (InGaZn2, was GaZn2) 2.81 3.74 -2.49 -2.41 -2.58 0.47", "Ga 31 (4 O) 2.92 15.5 -20.3 -20.3 -21.3 0.92", "In 15 (4 O) 2.99 -245 -310 -307 -331 0.20", "O 115 (In2Zn) 3.02 3.74 4.37 4.07 4.50 0.64", "Zn 42 (4 O) 3.04 -17.5 -21.2 -21.5 -22.3 0.43", "O 98 (In2Zn) 3.11 6.02 6.10 5.64 6.38 0.66", "In 18 (4 O) 3.48 243 261 258 278 0.45", "O 100 (InZn3) 3.57 2.87 3.20 3.05 3.32 0.43", "Zn 47 (4 O) 3.78 -18.7 -20.4 -20.6 -21.4 0.29", "O 146 (In3Zn) 3.86 2.53 2.44 2.27 2.62 0.63", "O 77 (InGa2) 4.00 5.57 4.96 4.59 5.20 0.37"]}, "run_times": ["r²SCAN ground state, with core levels and field gradients, in VASP, 2 runs (161 to 162 atoms): 481 to 730 s each on 16 vCPUs (AMD EPYC, Intel Xeon).", "LAK ground state, with core levels and field gradients, in VASP (162 atoms): 599 s on 16 vCPUs (Intel Xeon).", "HSE06 ground state, with core levels and field gradients, in VASP (162 atoms): 2,888 s on 16 vCPUs (AMD EPYC)."]}